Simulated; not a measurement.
{"formula": "Pd2PtZn3", "space_group": "P4/mmm", "property": "plasma frequency and Fermi velocity", "method": {"name": "r²SCAN", "program": "The DFT code and BoltzTraP2 26.3.1", "known_error": "In our tests on 28 metals, its plasma frequencies missed the measured ones by 13% in the median and were mostly too high, most of all in the magnets Fe and FeSn, at 1.7 and 2.6 times the measured."}, "notes": ["BoltzTraP2 interpolated the bands from 243 irreducible k-points. The sums over the Fermi surface are at 300 K, without spin–orbit coupling. The plasma frequency is Drude's, unscreened. All electrons are taken to have one mean free path λ, which isn't calculated. Correlations that make electrons heavier are left out."], "structure": {"cell": {"a": 2.877, "c": 10.149}, "sites": [["Pd", "2g", 0, 0, 0.3354], ["Pt", "1a", 0, 0, 0], ["Zn", "1d", 0.5, 0.5, 0.5], ["Zn", "2h", 0.5, 0.5, 0.1681]], "relaxed_in": "r²SCAN", "starting_structure": "a calculated one from the Alexandria database"}, "values": {"plasma_frequency_eV": 7.31, "rms_fermi_velocity_1e5_m_per_s": 12.4, "resistivity_times_mean_free_path_1e-16_ohm_m2": 11.6, "lowest_plasma_frequency_eV": 6.53, "highest_plasma_frequency_eV": 8.66, "resistivity_times_mean_free_path_along_best_axis_1e-16_ohm_m2": 8.48, "resistivity_times_mean_free_path_along_worst_axis_1e-16_ohm_m2": 14.3}, "ground_state": {"method": "r²SCAN", "program": "dft", "energy_above_hull_meV_per_atom": 6, "magnetic_order": "none"}, "notes_on_the_results": {"notes": ["The plasma frequency is 6.53 eV in the ab plane and 8.66 along c, with a root mean square of 7.31. On their own k-mesh, these sums have 0.19 states per eV and atom at the Fermi level.", "The resistivity times λ is 14.3 × 10⁻¹⁶ Ω m² in the ab plane and 8.48 along c, with a harmonic mean of 11.6."]}, "run_times": {"this_property": ["r²SCAN single point with band energies, 3 runs (6 atoms, 512 k-points): from 14 s (bands at 98 k-points) to 24 s (bands at 320 k-points) on 4 vCPUs (AMD EPYC), summing to 59 s.", "BoltzTraP2, band interpolation and Boltzmann transport, 2 runs (6 atoms, 6 bands): 10 s (98 irreducible k-points) and 10 s (243 irreducible k-points) on 4 vCPUs (Intel Xeon).", "Together these used 5.3 vCPU-minutes."]}}